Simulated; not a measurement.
{"material": "amorphous SiO₂/largely crystalline HfO₂ with an oxide layer of 75% Ge and 25% Al", "family": "dipole layers between amorphous silica and largely crystalline hafnia", "design": {"dopant": "Ge", "codopant": "Al", "share": 25}, "added_cations_1e14_per_cm2": {"Al": 1.81, "Ge": 5.44}, "method": "Learned potentials made this structure. NEP89 quenched the two films, and PET-MAD relaxed them, and then, with every mass set to 25 u, melted the middle of the stack at 5000 K, held it at 3200 K for 4.5 ps, cooled it to 1400 K in 9 ps and then to 100 K, and relaxed it. r²SCAN at 500 eV (PAW, Γ point, dipole correction) then relaxed it for up to 12 steps, towards 0.12 eV/Å. Atoms tagged 0 stayed where the potentials put them, and those tagged 2 moved as one body. The undoped stacks' and crystalline oxides' values were calculated beforehand in the DFT code, with the same PAW files. A threshold shift is the vacuum step of a blank, which is the same stack with a layer of HfO₂, less this stack's.", "check_against_measurements": "This method missed its check: for six elements, differences between mean shifts were 0.32 V off, where 0.25 was allowed and predicting no change gives 0.44. That supports a large change's direction, and not its size. The other quantities are unchecked. Measured with Al alone, in other stacks: +40 mV for each 10¹⁴/cm² (Suarez-Segovia et al., IEEE Electron Device Letters), and +0.12 V for 0.56 nm of its oxide (Zheng et al., IEEE Transactions on Electron Devices, 2022). No measured shift was compared for Ge.", "limits": "There is no silicon channel, gate metal or fixed charge, and the layer was put at the interface by hand. The potentials have no explicit long-range electrostatics. PET-MAD's energies favour large dipoles more than r²SCAN's do, so it probably exaggerates differences between layers. The slab's free faces can set its gap. The melt's height is fixed by an assumed volume for each oxide, which the added thickness mostly repeats.", "note": "This is one small glass. Its step scatters from glass to glass by 0.6 to 1.2 V, depending on the layer, so only the mean of many is a prediction. A state's shares are as the DFT code divides it among the atoms, and another division would give other shares.", "zero_of_the_shifts": "The blank only adds HfO₂ to HfO₂, which should shift nothing, yet its vacuum step lies 0.26 ± 0.05 V from that of the stack with no layer, for an unknown cause. So the zero of these shifts is unsure by about that much, and those from the blank were mostly more negative than the measured ones.", "threshold_shift_of_all_cells_V": {"mean": 0.017, "standard_error": 0.077, "cells": 126, "mean_from_the_stack_with_no_layer": 0.277}, "r2SCAN": {"vacuum_step_hafnia_less_silica_eV": -0.928, "slab_gap_eV": 4.001, "highest_filled_state_shares": {"O": 0.95, "Si": 0.01, "Hf": 0.04, "Ge": 0.0, "Al": 0.0}, "lowest_empty_state_shares": {"O": 0.47, "Si": 0.0, "Hf": 0.42, "Ge": 0.11, "Al": 0.0}, "threshold_shift_V": -0.437, "largest_force_left_eV_per_angstrom": 0.114, "dopants": {"Al": {"effective_coordination_number": 4.39, "oxygen_bond_angstrom": 1.833, "share_of_its_oxygens_on_Si": 0.33, "share_of_its_oxygens_on_Hf": 0.67}, "Ge": {"effective_coordination_number": 4.24, "oxygen_bond_angstrom": 1.779, "share_of_its_oxygens_on_Si": 0.3, "share_of_its_oxygens_on_Hf": 0.57}}, "Si_O_Si_bridges": 41, "oxygens_on_one_Si": 14, "O_O_bonds": 0}, "structure_from_the_learned_potentials": {"cell_angstrom": [10.5, 10.5, 29.0], "elements": "O O O O O Si Si O Si Si Si Si O O O O O O Si O O O Si O Si Si O Si Si O O O O O O Si O O O O Si O O O O Si Si Si O O O Si Si Si O O O O O O O Si O O O Si O O Si Si O O Hf O O O Hf Hf O O O O Hf O O Hf O O Hf O Hf O O O Hf O O O O O Hf Hf O O O O O O O Hf O O O O O O O Hf Hf Hf Hf O O O O O Hf O O Hf Hf O O Hf Hf O O Hf Hf O Hf Hf O O O O O O Ge O Ge O O O O Ge Ge O O O Ge O Ge Al Al O O", "tags": "00011101110100101100001110110011101000110001010010101100001001111000111112211211212111211122221112222112222221121112112221112222221211211211122111111111111111111111111", "positions_angstrom": [[0.65, 7.372, 8.722], [7.923, 1.244, 8.95], [8.606, 9.774, 5.937], [2.037, 10.082, 15.938], [1.947, 0.92, 11.393], [8.092, 6.585, 10.012], [7.054, 9.508, 6.38], [6.877, 6.321, 11.008], [8.388, 2.782, 9.357], [5.611, 5.643, 11.792], [3.577, 5.791, 7.312], [2.797, 0.166, 12.544], [9.646, 9.429, 8.245], [1.666, 3.479, 5.385], [8.912, 8.068, 10.332], [0.365, 2.667, 7.483], [7.999, 2.964, 13.752], [2.64, 7.065, 11.041], [6.63, 6.561, 7.115], [2.725, 1.775, 7.007], [2.504, 6.864, 6.713], [7.392, 6.573, 8.56], [3.005, 0.752, 15.408], [9.79, 0.404, 10.946], [7.09, 3.044, 12.384], [6.426, 0.661, 8.688], [5.496, 0.64, 9.988], [10.352, 4.412, 10.684], [10.016, 9.482, 6.677], [9.395, 3.806, 5.613], [9.939, 3.08, 9.845], [9.352, 5.577, 10.105], [4.343, 10.353, 12.174], [0.58, 0.2, 6.494], [6.118, 1.748, 12.364], [1.262, 1.297, 7.497], [8.175, 3.65, 7.926], [7.003, 2.709, 5.686], [7.619, 3.163, 10.784], [4.319, 5.152, 10.9], [0.353, 3.848, 6.337], [1.536, 0.612, 8.925], [5.041, 6.431, 7.404], [2.674, 1.095, 13.862], [3.737, 4.37, 6.566], [4.471, 6.89, 14.274], [5.783, 1.675, 5.996], [3.136, 2.977, 6.001], [7.11, 10.227, 15.101], [4.432, 2.27, 5.268], [4.537, 0.35, 15.541], [7.929, 3.869, 6.339], [2.831, 5.596, 10.354], [0.837, 0.281, 10.412], [6.676, 9.743, 7.953], [6.801, 7.912, 6.21], [5.627, 1.62, 7.63], [6.175, 0.134, 5.554], [5.188, 6.799, 12.828], [0.434, 5.36, 6.953], [0.163, 8.031, 6.26], [10.262, 8.495, 9.416], [0.856, 9.136, 10.399], [6.177, 4.37, 12.58], [1.998, 9.291, 12.839], [0.928, 6.899, 7.166], [2.892, 5.455, 8.744], [7.207, 5.324, 6.228], [5.768, 0.384, 11.574], [0.648, 9.31, 16.305], [1.459, 4.733, 10.66], [0.491, 6.76, 12.784], [10.259, 2.684, 18.296], [1.486, 0.148, 21.719], [10.23, 8.253, 23.729], [6.752, 6.414, 20.084], [9.56, 6.424, 16.458], [3.233, 1.564, 22.202], [10.23, 4.989, 15.064], [9.98, 1.327, 19.949], [6.734, 0.195, 23.674], [10.397, 2.587, 16.086], [10.231, 6.813, 22.205], [10.302, 9.326, 20.238], [5.617, 6.48, 17.86], [8.558, 5.212, 19.551], [4.981, 7.928, 21.915], [8.501, 9.313, 18.622], [6.859, 7.998, 18.562], [6.911, 3.909, 19.275], [4.982, 9.401, 23.304], [8.493, 5.399, 21.719], [3.232, 0.195, 23.675], [8.479, 7.925, 21.917], [1.538, 10.381, 19.576], [5.146, 1.651, 18.39], [0.659, 9.235, 17.951], [6.728, 8.254, 23.732], [4.982, 2.679, 21.912], [6.734, 5.444, 23.674], [4.982, 4.15, 23.302], [3.253, 2.658, 18.492], [0.369, 7.835, 15.71], [10.235, 5.444, 23.679], [3.232, 5.446, 23.677], [3.233, 8.255, 23.73], [8.493, 0.148, 21.719], [1.484, 5.398, 21.72], [10.234, 0.193, 23.677], [1.433, 5.432, 19.489], [7.134, 1.108, 19.856], [8.483, 2.676, 21.917], [3.119, 4.044, 19.891], [3.225, 9.417, 19.286], [0.584, 6.56, 17.97], [1.482, 7.926, 21.918], [4.495, 4.22, 17.846], [1.503, 3.62, 15.766], [3.231, 6.815, 22.204], [6.73, 6.815, 22.205], [1.483, 9.4, 23.304], [6.593, 3.092, 16.607], [2.896, 7.083, 14.012], [1.603, 4.062, 17.746], [4.987, 0.152, 21.719], [10.234, 3.003, 23.726], [8.483, 9.399, 23.304], [6.731, 3.005, 23.728], [1.485, 2.676, 21.915], [1.485, 4.149, 23.304], [4.911, 10.383, 19.546], [3.235, 3.004, 23.728], [10.228, 6.633, 20.176], [5.82, 5.023, 16.495], [6.732, 1.566, 22.203], [10.311, 4.055, 19.81], [5.716, 9.422, 17.583], [8.486, 4.15, 23.304], [4.813, 5.383, 19.553], [3.217, 6.542, 19.949], [8.43, 3.379, 15.71], [10.234, 1.563, 22.202], [4.984, 5.4, 21.718], [1.9, 4.292, 13.924], [2.876, 2.201, 16.188], [8.607, 6.876, 18.311], [8.447, 1.921, 17.681], [9.193, 4.436, 17.582], [5.667, 9.587, 15.832], [10.013, 4.24, 12.269], [8.754, 10.492, 19.903], [7.009, 9.88, 11.635], [6.258, 9.031, 20.066], [9.098, 9.147, 13.312], [8.216, 7.898, 15.952], [8.62, 9.306, 14.973], [6.835, 2.345, 18.374], [3.269, 1.309, 20.102], [4.61, 5.492, 15.069], [7.694, 5.278, 15.74], [0.465, 5.134, 13.427], [5.122, 8.087, 15.138], [2.025, 7.59, 12.601], [10.104, 8.028, 18.938], [8.712, 9.712, 11.738], [1.468, 1.516, 18.345], [9.89, 10.222, 15.788]]}, "structure_after_r2SCAN": {"cell_angstrom": [10.5, 10.5, 29.0], "elements": "O O O O O Si Si O Si Si Si Si O O O O O O Si O O O Si O Si Si O Si Si O O O O O O Si O O O O Si O O O O Si Si Si O O O Si Si Si O O O O O O O Si O O O Si O O Si Si O O Hf O O O Hf Hf O O O O Hf O O Hf O O Hf O Hf O O O Hf O O O O O Hf Hf O O O O O O O Hf O O O O O O O Hf Hf Hf Hf O O O O O Hf O O Hf Hf O O Hf Hf O O Hf Hf O Hf Hf O O O O O O Ge O Ge O O O O Ge Ge O O O Ge O Ge Al Al O O", "tags": "00011101110100101100001110110011101000110001010010101100001001111000111112211211212111211122221112222112222221121112112221112222221211211211122111111111111111111111111", "positions_angstrom": [[0.65, 7.372, 8.722], [7.923, 1.244, 8.95], [8.606, 9.774, 5.937], [2.218, 9.915, 15.815], [1.932, 0.913, 11.376], [8.125, 6.543, 9.992], [7.054, 9.508, 6.38], [6.941, 6.207, 10.995], [8.391, 2.774, 9.339], [5.649, 5.55, 11.748], [3.577, 5.791, 7.312], [2.792, 0.121, 12.486], [9.646, 9.429, 8.245], [1.666, 3.479, 5.385], [8.915, 8.04, 10.313], [0.365, 2.667, 7.483], [8.081, 2.839, 13.632], [2.701, 7.01, 11.036], [6.63, 6.561, 7.115], [2.725, 1.775, 7.007], [2.504, 6.864, 6.713], [7.392, 6.573, 8.56], [3.142, 0.625, 15.297], [9.773, 0.373, 10.9], [7.104, 2.971, 12.335], [6.426, 0.661, 8.688], [5.481, 0.612, 9.968], [10.383, 4.38, 10.63], [10.016, 9.482, 6.677], [9.395, 3.806, 5.613], [9.946, 3.045, 9.814], [9.401, 5.555, 10.036], [4.331, 10.284, 12.117], [0.58, 0.2, 6.494], [6.11, 1.692, 12.32], [1.262, 1.297, 7.497], [8.175, 3.65, 7.926], [7.003, 2.709, 5.686], [7.607, 3.153, 10.741], [4.362, 5.061, 10.848], [0.353, 3.848, 6.337], [1.536, 0.612, 8.925], [5.041, 6.431, 7.404], [2.698, 1.057, 13.802], [3.737, 4.37, 6.566], [4.538, 6.811, 14.192], [5.783, 1.675, 5.996], [3.136, 2.977, 6.001], [7.271, 10.139, 14.989], [4.432, 2.27, 5.268], [4.681, 0.229, 15.301], [7.929, 3.869, 6.339], [2.871, 5.545, 10.35], [0.827, 0.266, 10.398], [6.676, 9.743, 7.953], [6.801, 7.912, 6.21], [5.627, 1.62, 7.63], [6.175, 0.134, 5.554], [5.203, 6.741, 12.724], [0.434, 5.36, 6.953], [0.163, 8.031, 6.26], [10.265, 8.491, 9.411], [0.87, 9.123, 10.383], [6.192, 4.291, 12.576], [1.99, 9.253, 12.791], [0.928, 6.899, 7.166], [2.892, 5.455, 8.744], [7.207, 5.324, 6.228], [5.76, 0.325, 11.545], [0.806, 9.157, 16.133], [1.494, 4.68, 10.638], [0.555, 6.687, 12.726], [10.406, 2.511, 18.105], [1.617, -0.038, 21.517], [10.361, 8.068, 23.527], [6.883, 6.237, 19.884], [9.679, 6.282, 16.299], [3.364, 1.379, 22.0], [10.375, 4.841, 14.953], [10.102, 1.15, 19.737], [6.866, 0.009, 23.472], [10.552, 2.432, 15.896], [10.362, 6.628, 22.003], [10.435, 9.148, 20.057], [5.751, 6.316, 17.666], [8.682, 5.036, 19.359], [5.113, 7.742, 21.713], [8.637, 9.142, 18.423], [6.99, 7.838, 18.36], [7.051, 3.723, 19.087], [5.114, 9.215, 23.102], [8.624, 5.214, 21.517], [3.363, 0.01, 23.473], [8.61, 7.74, 21.715], [1.678, 10.204, 19.386], [5.277, 1.485, 18.202], [0.797, 9.07, 17.774], [6.86, 8.068, 23.53], [5.113, 2.494, 21.71], [6.865, 5.258, 23.472], [5.114, 3.965, 23.1], [3.394, 2.488, 18.311], [0.488, 7.694, 15.53], [10.366, 5.259, 23.477], [3.364, 5.26, 23.475], [3.364, 8.07, 23.528], [8.624, -0.038, 21.517], [1.616, 5.212, 21.518], [10.366, 0.008, 23.475], [1.563, 5.256, 19.29], [7.275, 0.926, 19.644], [8.614, 2.491, 21.715], [3.24, 3.871, 19.704], [3.358, 9.231, 19.102], [0.709, 6.406, 17.778], [1.613, 7.74, 21.716], [4.623, 4.062, 17.665], [1.649, 3.462, 15.581], [3.362, 6.63, 22.002], [6.861, 6.629, 22.003], [1.614, 9.215, 23.102], [6.71, 2.935, 16.43], [2.964, 7.085, 13.998], [1.722, 3.903, 17.55], [5.118, -0.034, 21.517], [10.365, 2.818, 23.524], [8.614, 9.214, 23.102], [6.862, 2.819, 23.526], [1.616, 2.491, 21.713], [1.616, 3.964, 23.102], [5.044, 10.202, 19.352], [3.366, 2.818, 23.526], [10.361, 6.454, 19.977], [5.929, 4.865, 16.308], [6.863, 1.381, 22.001], [10.45, 3.878, 19.617], [5.841, 9.3, 17.415], [8.617, 3.964, 23.102], [4.938, 5.231, 19.357], [3.347, 6.372, 19.75], [8.557, 3.227, 15.585], [10.365, 1.378, 22.0], [5.115, 5.215, 21.516], [2.031, 4.211, 13.754], [3.04, 2.057, 16.093], [8.731, 6.705, 18.137], [8.586, 1.772, 17.467], [9.321, 4.274, 17.407], [5.814, 9.488, 15.672], [10.036, 4.201, 12.205], [8.885, 10.313, 19.708], [7.0, 9.821, 11.591], [6.394, 8.851, 19.871], [9.161, 9.005, 13.178], [8.331, 7.777, 15.82], [8.758, 9.18, 14.851], [6.969, 2.165, 18.178], [3.406, 1.122, 19.902], [4.672, 5.386, 14.935], [7.812, 5.13, 15.577], [0.572, 5.045, 13.319], [5.288, 7.959, 15.038], [2.071, 7.551, 12.586], [10.243, 7.861, 18.762], [8.703, 9.656, 11.666], [1.605, 1.349, 18.172], [10.066, 10.091, 15.609]]}, "run_times": ["melt and quench of 2 cells with the learned potential PET-MAD, 64 runs (167 atoms): 1,915 to 5,042 s each on 4 vCPUs (AMD EPYC, Intel Xeon).", "r²SCAN relaxation, 128 runs (167 atoms): 102 to 1,306 s each on 16 vCPUs (AMD EPYC, Intel Xeon).", "HSE06 single point, 4 runs (167 atoms): 376 to 426 s each on 16 vCPUs (AMD EPYC)."]}